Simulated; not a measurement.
{"formula": "La2Ru2B2C", "space_group": "C2/m", "property": "electric field gradients and quadrupole couplings", "method": {"name": "r²SCAN", "program": "dft", "known_error": "In our tests on 74 crystals, 83 quadrupole couplings of various elements lay typically 10% from the measured ones, and within 25% four times in five, though small ones can be far off."}, "notes": ["The gradients are for atoms at rest. Vzz is the tensor's principal value of largest size. A coupling is the size of eQVzz/h, for the isotope's tabulated quadrupole moment Q (Stone, IAEA, INDC(NDS)-0833, 2021)."], "caution": "Some of these results are doubtful; see the notes after them.", "structure": {"cell": {"a": 11.025, "b": 3.804, "c": 6.933, "beta": 125.55}, "sites": [["La", "4i", 0.4367, 0, 0.6786], ["Ru", "4i", 0.1986, 0, 0.0888], ["B", "4i", 0.2058, 0, 0.7828], ["C", "2a", 0, 0, 0]], "relaxed_in": "r²SCAN", "starting_structure": "a calculated one from the Alexandria database"}, "values": {"sites": {"La": {"Vzz_1e21_V_per_m2": -9.04, "asymmetry": 0.18, "isotope": "139La", "quadrupole_coupling_size_MHz": 45.0, "highest_NQR_line_MHz": 9.61}, "Ru": {"Vzz_1e21_V_per_m2": 5.0, "asymmetry": 0.91, "isotope": "101Ru", "quadrupole_coupling_size_MHz": 55.6, "highest_NQR_line_MHz": 14.9}, "B": {"Vzz_1e21_V_per_m2": -1.05, "asymmetry": 0.82, "Vzz_axis": "along b", "isotope": "11B", "quadrupole_coupling_size_MHz": 1.03, "highest_NQR_line_MHz": 0.572}, "C": {"Vzz_1e21_V_per_m2": -2.24, "asymmetry": 0.35}}}, "ground_state": {"method": "r²SCAN", "program": "dft", "energy_above_hull_meV_per_atom": 52, "magnetic_order": "none"}, "notes_on_the_results": {"notes": ["By Löwdin's projections, B's p orbital along the axis of Vzz holds 0.89 electrons, and the two across it 0.79 each on average. These counts move charge from anions to cations, so they compare only between sites with like neighbours, and to about 0.03 electron. In our tests an imbalance of under 0.2 electron followed the gradient poorly.", "At La, Ru and C, a coarser mesh of k-points may change the gradient by up to a quarter, or by 0.04 × 10²¹ V/m² where it is small.", "Where the asymmetry is near 1, Vzz's sign and axis say little."]}, "run_times": {"this_property": ["r²SCAN single point with electric field gradients, 2 runs (7 atoms): 16 s (1,701 k-points) and 24 s (3,456 k-points) on 16 vCPUs (AMD EPYC).", "r²SCAN single point (7 atoms, 756 k-points): 10 s on 16 vCPUs (AMD EPYC).", "Together these used 13 vCPU-minutes."]}}